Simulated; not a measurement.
{"formula": "LiHo3Ge2O8F2", "space_group": "C2/c", "property": "point defect", "of": {"defect": "Li vacancy"}, "method": {"name": "HSE06 supercell at one k-point, with the atoms held where r²SCAN left them after a search in PBEsol, and corrected for its size", "program": "VASP 6.6.1, with our DFT code for the band gap and the permittivities, and pydefect 0.10.1 for the correction", "known_error": "This sort of defect wasn't checked systematically, but donors' levels deeper than 0.1 eV were 0.3 eV from measured ones on average, and anion vacancies' 0.5 eV; it binds localised holes less deeply than our study in r²SCAN, by up to 2 eV in the widest gaps."}, "notes": ["Charges from +3 to −1 were calculated, in a supercell of 96 atoms whose images lie 11.6 Å apart. There, at one mean-value k-point, away from Γ, VASP relaxed 13 defect structures with PBEsol, and then, with r²SCAN, the best at each charge that the defect held. A relaxation stops, often at its first step in the second functional, once it is predicted to gain under 4 meV more in the first or 8 meV in the second, and that gain is counted. One that runs out of steps may have up to 50 meV left. The size correction (after Kumagai and Oba) uses a static permittivity of 11.4 to 16.5 by axis.", "The remaining notes are on the crystal's structure and ground state.", "Ho is calculated as trivalent, with its 4f electrons held in the core, so their moment and levels are left out. Its PAW file is pslibrary's, regenerated with an added f projector that was set by agreement with VASP.", "The gap in r²SCAN is usually too narrow, but the 4f levels that are left out, above all Pr's and Tb's, can really lie inside a wide gap, and make the real one narrower still."], "caution": "Some of these results are doubtful; see the notes after them.", "values": {"host_band_gap_eV": 6.18, "stable_charges": [0, -1], "further_charges_may_be_stable": true, "transition_levels": [{"charges": "0/-1", "above_valence_band_eV": 0.89, "below_conduction_band_eV": 5.29}]}, "structure": {"cell": {"a": 17.533, "b": 5.04, "c": 11.574, "beta": 130.71}, "sites": [["Li", "4c", 0.25, 0.25, 0], ["Ho", "4e", 0, 0.7104, 0.25], ["Ho", "8f", 0.1212, 0.2939, 0.1496], ["Ge", "8f", 0.1455, 0.2645, 0.4901], ["O", "8f", 0.0329, 0.4229, 0.4283], ["O", "8f", 0.1321, 0.0796, 0.9756], ["O", "8f", 0.1556, 0.4313, 0.3665], ["O", "8f", 0.2285, 0.4055, 0.6712], ["F", "8f", 0.0701, 0.0929, 0.6676]], "relaxed_in": "r²SCAN", "starting_structure": "a measured one from the Crystallography Open Database"}, "ground_state": {"method": "r²SCAN", "program": "our DFT code", "energy_above_hull_meV_per_atom": 7, "magnetic_order_without_4f_moments": "none"}, "notes_on_the_results": {"notes": ["VASP then ran HSE06 on two of the defect's structures and on the perfect cell, with the atoms held. Those are the states that were stable in r²SCAN or might become so, and the hybrid hasn't tested any other charge. The valence-band top is the perfect cell's highest level, moved by r²SCAN's step from its k-point to the true top, and the gap of 6.2 eV is HSE06's by our DFT code. The 4f electrons of Ho are held in the core, so any band edge, level or trapping that they would bring is left out.", "As the Fermi level rises through the gap, the defect's charge goes from 0 to −1. (0/−1) lies 0.89 eV above the valence-band top and 5.29 eV below the conduction-band bottom. No positive state was found to be stable in the gap (but no starting structure put a second hole into the first one's distortion).", "Counting from the valence-band top, the study from r²SCAN's energies, in the same gap, has (0/−1) at 1.60 eV. That study's energy at a charge of 0 isn't plain r²SCAN's, whose self-interaction tends to spread a carrier. The trapped hole's energy is taken from its orbital, as calculated in the same structure without that carrier.", "At a charge of −1, its 4 nearest O (at first 2.09 Å away) move about 0.15 Å outwards. At a charge of 0, with one unpaired electron and 76% of the atoms' spin on one O, its 4 nearest O (at first 2.09 Å away) move about 0.15 Å outwards.", "With self-interaction taken out, the study in r²SCAN traps a hole 1.60 eV from the valence-band top, at a charge of 0. Methods can differ by half an eV or more on such a carrier, even on one structure.", "HSE06 often makes so wide a gap too narrow, by a few tenths of an eV or, in the widest, by over 2 eV, so levels may lie further from one edge or both than is given, and one just inside the true gap may be missed."]}, "run_times": {"this_property": ["Our DFT code, r²SCAN single point (32 atoms, 24 k-points): 35 s on 4 vCPUs (Intel Xeon).", "Our DFT code, HSE06 single point (32 atoms, 24 k-points): 2.0 min on 16 vCPUs (AMD EPYC).", "Our DFT code, r²SCAN single point with band energies (32 atoms, 72 k-points, bands at 4 k-points): 17 s on 16 vCPUs (Intel Xeon).", "Our DFT code, r²SCAN DFPT Γ-point phonons, permittivity and Born charges with their ground state (32 atoms, 24 k-points, 24-point k-mesh for the field's response in a reduced basis): 26 min on 16 vCPUs (Intel Xeon).", "pydefect, finite-size charge corrections, 19 runs: 2 to 3 s each on 4 vCPUs, summing to 43 s.", "Its runs, timed or not, include those on the perfect crystal, and the semilocal search for the defect's structures."]}}